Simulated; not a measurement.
{"formula": "LaMnN3", "space_group": "P-1", "property": "effective masses", "method": {"name": "r²SCAN without spin–orbit coupling or phonons, as the bare bands' conductivity masses, averaged over each edge's carriers at 300 K", "program": "The DFT code and BoltzTraP2 26.3.1", "known_error": "We have no test on magnets, whose masses depend strongly on the functional."}, "notes": ["A carrier's mass is the harmonic mean over directions.", "The distance to the next band is the least at one k-point, among the states within 0.1 eV of the edge.", "The moments are held in their order, which a real crystal may have lost at 300 K. Another order, even of nearly the same energy, can halve or double a heavy mass.", "Coordinates of k are in the reciprocal axes of the conventional cell.", "The remaining notes are on the crystal's structure and ground state.", "r²SCAN can choose the wrong magnetic order, or give one to a crystal that really has none."], "caution": "Some of these results are doubtful; see the notes after them.", "structure": {"cell": {"a": 4.108, "b": 5.544, "c": 6.421, "alpha": 72.47, "beta": 81, "gamma": 78.07}, "sites": [["La", "2i", 0.2635, 0.3275, 0.2523], ["Mn", "2i", 0.1232, 0.1096, 0.8181], ["N", "2i", 0.1499, 0.7474, 0.9539], ["N", "2i", 0.2044, 0.7685, 0.4028], ["N", "2i", 0.5043, 0.794, 0.3434]], "relaxed_in": "r²SCAN", "starting_structure": "a calculated one from the Alexandria database"}, "values": {"electron_mass_mₑ": 1.0, "electron_masses_by_direction_mₑ": {"at 26° from the normal to the bc plane": 0.68, "at 13° from [111]": 1.1, "at 18° from the normal to the ac plane": 1.7}, "electron_density_of_states_mass_mₑ": 1.6, "effective_density_of_conduction_states_at_300_K_per_cm3": 4.9e+19, "conduction_bottom_at": "near k = (0.09, −0.29, 0.3)", "distance_to_the_next_conduction_band_of_its_spin_eV": 0.55, "hole_mass_mₑ": 2.0, "hole_masses_by_direction_mₑ": {"at 25° from a": 1.0, "at 18° from [1−1−1]": 2.5, "at 10° from [1−11]": 8.2}, "hole_density_of_states_mass_mₑ": 5.3, "effective_density_of_valence_states_at_300_K_per_cm3": 3e+20, "valence_top_at": "near k = (0.11, 0.53, 0.33)", "distance_to_the_next_valence_band_of_its_spin_eV": 0.36}, "ground_state": {"method": "r²SCAN", "program": "dft", "energy_above_hull_meV_per_atom": 59, "magnetic_order": "antiferromagnetic"}, "notes_on_the_results": {"notes": ["HSE06 puts the valence top at zone-boundary point k = (0, 0.5, 0), so the holes' masses may differ from these.", "The gap of these bands, 0.82 eV, is well under HSE06's, 1.54, but HSE06 can overstate the gaps of such compounds, so either may be the nearer.", "The remaining notes are on the crystal's structure and ground state.", "The crystal's relaxation moved far from the starting structure.", "Without a U, the gap in r²SCAN of a compound with moments on an open d shell can be several times too narrow."]}, "run_times": {"this_property": ["r²SCAN single point with band energies, 6 runs (10 atoms, 315 k-points, spin-polarised): from 16 s (bands at 2 k-points) to 44 s (bands at 320 k-points) on 16 vCPUs (AMD EPYC), summing to 3.2 min.", "BoltzTraP2, band interpolation and Boltzmann transport (10 atoms, 6 bands, 700 irreducible k-points): 22 s on 4 vCPUs (AMD EPYC).", "Together these used 52 vCPU-minutes."]}}